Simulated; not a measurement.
{"formula": "AgHfO(AsO4)", "space_group": "C2/c", "property": "band gap", "method": {"name": "HSE06, without phonons or spin–orbit coupling, but for the values that name the coupling", "program": "dft", "known_error": "In our tests on nine compounds of Cu with an early transition metal, HSE06 was usually too wide, by 0.3 eV on average, and in two such oxides of Ag it was within 0.25."}, "notes": ["The change that spin–orbit coupling makes to the gap is from HSE06 made self-consistent with it."], "structure": {"cell": {"a": 7.156, "b": 8.985, "c": 7.628, "beta": 115.67}, "sites": [["Ag", "4e", 0, 0.3226, 0.25], ["Hf", "4a", 0, 0, 0], ["As", "4e", 0, 0.6762, 0.25], ["O", "4e", 0, 0.0709, 0.25], ["O", "8f", 0.0878, 0.2169, 0.6196], ["O", "8f", 0.1858, 0.4387, 0.9025]], "relaxed_in": "r²SCAN", "starting_structure": "a calculated one from the Alexandria database"}, "values": {"band_gap_eV": 3.71, "gap_type": "direct", "valence_top_at": "Γ", "conduction_bottom_at": "Γ", "least_direct_gap_eV": 3.71, "band_gap_with_spin_orbit_eV": 3.67, "least_direct_gap_with_spin_orbit_eV": 3.67}, "ground_state": {"method": "r²SCAN", "program": "dft", "energy_above_hull_meV_per_atom": 22, "band_gap_eV": 2.48, "band_gap_with_spin_orbit_eV": 2.43, "magnetic_order": "none"}, "run_times": {"this_property": ["HSE06 single point with band energies (16 atoms, 45 k-points, bands at 5 k-points): 30 s on 16 vCPUs (AMD EPYC).", "HSE06 single point (16 atoms, 3×3×3 k-mesh): 11 s on 16 vCPUs (AMD EPYC).", "HSE06+SOC single point (16 atoms, 3×3×3 k-mesh): 87 s on 16 vCPUs (AMD EPYC).", "Together these used 34 vCPU-minutes."]}}